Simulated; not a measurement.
{"formula": "ZnBr2", "space_group": "I4_1/acd", "property": "relaxed structure and ground state", "method": {"name": "B3LYP", "program": "dft", "in_general": "The crystal is relaxed with density functional theory in a plane-wave PAW code, using B3LYP, a hybrid functional that was fitted to molecules, with a fifth of exact exchange, with spin. DFT starts from a learned potential's guess (PET-MAD or PET-OMat) where that lies near the starting structure, and from the starting structure too where the guess goes far. A few collinear magnetic orders are tried wherever a moment survives, and the relaxation keeps the starting symmetry unless such an order lowers it. All this is at 0 K, for perfectly ordered crystals, without zero-point energy, spin–orbit coupling, a Hubbard U or long-range dispersion forces. Here r²SCAN relaxes each crystal first and searches its magnetic orders. B3LYP then relaxes it again on a coarser k-mesh, and its energy is corrected to the usual mesh by the change that r²SCAN shows between the two. In HSE06, where we tested it, that leaves an error of about 2 meV per atom in an insulator, and up to 20 in a metal. Where both functionals give a crystal no moments and a gap of over 0.15 eV, and r²SCAN shows that the coarser mesh displaces its structure, that is corrected in the same way."}, "values": {"volume_Å3_per_atom": 40.36, "density_g_per_cm3": 3.09, "formation_energy_eV_per_atom": -1.111, "band_gap_eV": 5.0, "least_direct_gap_eV": 5.0, "magnetic_order": "none"}, "structure": {"origin_choice": 2, "cell": {"a": 13.357, "c": 21.716}, "sites": [["Zn", "32g", 0.0758, 0.1239, 0.3109], ["Br", "16d", 0, 0.25, 0.0072], ["Br", "16e", 0.17, 0, 0.25], ["Br", "32g", 0.0502, 0.0413, 0.875]], "relaxed_in": "B3LYP", "starting_structure": "a measured one from the Crystallography Open Database", "before_relaxation": {"space_group": "I4_1/acd", "origin_choice": 2, "cell": {"a": 11.389, "c": 21.773}, "sites": [["Zn", "32g", 0.1112, 0.1243, 0.3123], ["Br", "16d", 0, 0.25, 0.0043], ["Br", "16e", 0.2366, 0, 0.25], ["Br", "32g", 0.0135, 0.0028, 0.8754]]}}, "measured": ["Measured at an unlisted temperature: a = 11.389 Å and c = 21.773 Å (Zeitschrift für Kristallographie 166, 189, 1984; COD 8104393). The relaxed volume is 37.2% larger. In the measured cell, the relaxed fractional coordinates put the farthest atom 0.76 Å from its measured place."], "notes_on_the_results": {"notes": ["Relaxed ZnBr₂: space group I4_1/acd, 48 atoms in the primitive cell, 40.36 Å³ per atom, 3.09 g/cm³", "Neighbours: Zn has 4 Br (1 at 2.45, 2 at 2.46 and 1 at 2.47 Å) [ZnBr₄ tetrahedron, angles 102 to 112°]. Br1 has 2 Zn at 2.46 Å (106° apart). Br2 has 2 Zn at 2.46 Å (119° apart). Br3 has 2 Zn at 2.45 and 2.47 Å (106° apart). The shortest Zn–Zn distance is 3.93 Å.", "DFT ends in this structure both from the starting structure and from a learned potential's guess. Those two relaxations were in r²SCAN, from whose result B3LYP went on.", "Formation energy: −1.111 eV per atom, from hcp Zn (space group P6_3/mmc) and solid Br₂ (space group Cmce).", "Magnetism: no moments.", "r²SCAN had relaxed the crystal to 31.24 Å³ per atom.", "Band gap (B3LYP): 5.00 eV, direct, at Γ. On this structure r²SCAN's gap is 4.10 eV, and direct."]}, "run_times": {"this_calculation": ["The learned potential PET-MAD, first guess at the structure, which DFT may not use (48 atoms): 23 s on 4 vCPUs (AMD EPYC).", "r²SCAN single point, 4 runs (48 atoms): from 26 s (3×3×3 k-mesh) to 33 s (32 k-points) on 16 vCPUs (Intel Xeon), summing to 2.0 min.", "r²SCAN single point (48 atoms, 4 k-points): 24 s on 4 vCPUs (Intel Xeon).", "r²SCAN relaxation, 2 runs (48 atoms, 5 steps): 24 s (2×2×2 k-mesh) and 43 s (9 k-points) on 16 vCPUs (Intel Xeon).", "B3LYP relaxation, 2 runs (48 atoms, 4 k-points): 47 s (2 steps) and 2.3 min (8 steps) on 32 vCPUs (AMD EPYC).", "r²SCAN single point with band energies, 2 runs (48 atoms, 2×2×2 k-mesh): 15 s (bands at 3 k-points) and 1.7 min (bands at 25 k-points) on 16 vCPUs.", "B3LYP single point (48 atoms, 4 k-points): 85 s on 32 vCPUs (Intel Xeon).", "Together these used 3.8 vCPU-hours."]}}